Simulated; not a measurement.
{"material": "amorphous As₃₇Te₄₀Se₂₃", "nominal_atomic_percent": {"As": 37.0, "Se": 23.0, "Te": 40.0}, "how_its_cells_were_made": "A learned potential (a NEP) cooled 6 melts of about 99 atoms (starting temperature 1200 K) at 0.7 K/ps, under 0.3 GPa, and another, PET-MAD, annealed them. VASP, in r²SCAN+rVV10 without spin, then relaxed each glass's atoms and volume at 0 K. The melts were cooled under a load, which was chosen to bring six trial glasses near their measured densities. So fast a quench leaves more disorder than a real glass has, and the composition may really crystallise or unmix.", "cells": 6, "density": {"method": "The volume that VASP's r²SCAN+rVV10 gave after the learned potential's quench.", "known_error": "It was about 4% under the measured density in 32 chalcogenide glasses and films.", "g_per_cm3": 5.09}, "thermal_conductivity": {"method": "Calculated by the harmonic theory of Allen and Feldman, in r²SCAN+rVV10 without spin, by our plane-wave PAW DFT code. That relaxed each cell's atoms again at its volume, to 0.003 eV/Å, and found its force constants by perturbation theory, at 300 eV and Γ. They were interpolated to 4×4×4 wavevectors, with the long-ranged forces of the Born charges. Those forces are left out in cells 1 and 2, where the filled and empty levels at that k-point, which may be a defect's, lie within 0.5 eV, and the levels there are smeared by 0.05 eV. A mode's diffusivity sums its couplings to the others by the heat flux, and we gave that sum's delta function a Gaussian's standard deviation of 0.31 to 0.33 meV, which is four spacings of the lower half of the modes. The modes have Bose–Einstein statistics, and the structure is frozen at every temperature. Anharmonicity, the long free paths of sound waves, any electrons' heat and a film's interfaces are left out.", "known_error": "It usually reads low, and it failed its check on changes. For about 35 chalcogenide glasses and films at room temperature, it gave a median of about 0.75 of the measured value, and 0.6 to 1.15 for eight in ten. Most bulk selenides read about 0.7, as did Ge₂Sb₂Te₅, the best-measured film, while one laboratory's films and two Te-rich glasses mostly read high. It followed the changes among bulk Ge–Ga–Se glasses, but among like tellurides it did worse than assuming none. Other temperatures are unchecked, and many such glasses soften or crystallise below 600 K.", "numerical_tests": "In tests on about ten chalcogenide cells, another k-point moved the value at 300 K by up to 4%, and the recommended 500 eV by about 1% at most. Leaving out the Born charges' forces lowered it by 2 to 6%. VASP's force constants, with our own sum, gave 7% more in one cell. Twice the atoms moved GeSe₂'s by −1 ± 3%.", "cautions": ["Some of these results are doubtful; see the notes after them."], "at_300_k_w_per_m_k": 0.132, "its_standard_error_over_the_cells": 0.002, "by_cell_at_300_k_w_per_m_k": {"1": 0.128, "2": 0.14, "3": 0.134, "4": 0.129, "5": 0.125, "6": 0.136}, "thermal_diffusivity_at_300_k_mm2_per_s": 0.105, "by_temperature_w_per_m_k": {"100 K": 0.124, "150 K": 0.129, "200 K": 0.131, "250 K": 0.131, "300 K": 0.132, "400 K": 0.133, "500 K": 0.133, "600 K": 0.133}, "notes_on_the_results": {"cautions": ["In cell 2, some interpolated modes away from Γ are imaginary, and are left out."]}}, "minimum_thermal_conductivity": {"method": "Cahill and Pohl's formula, for comparison, with the speeds of sound from Voigt's averages of VASP's r²SCAN+rVV10 elastic constants. For those a learned potential proposed how the ions follow a strain.", "known_error": "It reads high. For about 35 chalcogenides, the value at 300 K was a median 1.3 times the measured one, and 1.1 to 2.1 for eight in ten. Such cells' Young's moduli average about 14% under the measured ones, so the speeds are probably a little low.", "longitudinal_and_transverse_speeds_km_per_s": [2.18, 1.15], "at_300_k_w_per_m_k": 0.25, "at_high_temperature_w_per_m_k": 0.25}, "thermodynamics": {"method": "Our harmonic sums over the same r²SCAN+rVV10 modes of our DFT code, at constant volume.", "known_error": "They weren't checked against measurements. They leave out anharmonicity, expansion, the glass transition and the configurational entropy.", "heat_capacity_j_per_g_k": {"100 K": 0.195, "150 K": 0.224, "200 K": 0.237, "250 K": 0.244, "300 K": 0.248, "400 K": 0.252, "500 K": 0.254, "600 K": 0.255}, "vibrational_entropy_at_300_k_j_per_k_and_mole_of_atoms": 45.6, "zero_point_energy_mev_per_atom": 22.2}, "vibrations": {"method": "Our sums over the same harmonic r²SCAN+rVV10 modes and Allen–Feldman diffusivities of our DFT code, with the cells pooled. A participation ratio is 1 where all atoms share a mode's energy equally.", "known_error": "They weren't checked against measurements. In four cells of various glasses, VASP's wavenumbers agreed within about 5 cm⁻¹ (root mean square). So small a cell describes the lowest band poorly, and overstates a localised mode's participation ratio.", "columns": ["per cent of the modes", "their mean diffusivity in mm²/s", "per cent of the conductivity at 300 K", "their mean participation ratio at Γ", "per cent of the infrared intensity at Γ, by the Born charges of cells 3, 4, 5 and 6"], "by_wavenumber_per_cm": {"0 to 20": [3.5, 0.414, 14.3, 0.38, 0.7], "20 to 40": [11.5, 0.255, 29.1, 0.43, 3.8], "40 to 60": [13.5, 0.179, 23.8, 0.45, 5.8], "60 to 80": [12.8, 0.128, 16.1, 0.41, 7.7], "80 to 100": [10.5, 0.083, 8.5, 0.37, 6.5], "100 to 120": [6.9, 0.041, 2.7, 0.23, 4.5], "120 to 140": [3.4, 0.014, 0.5, 0.11, 4.1], "140 to 160": [3.1, 0.012, 0.3, 0.06, 8.7], "160 to 180": [5.6, 0.015, 0.8, 0.09, 9.5], "180 to 200": [7.7, 0.018, 1.3, 0.11, 14.2], "200 to 220": [7.8, 0.019, 1.3, 0.11, 12.0], "220 to 240": [6.7, 0.011, 0.7, 0.09, 13.2], "240 to 260": [5.5, 0.01, 0.5, 0.08, 7.2], "260 to 280": [1.5, 0.004, 0.1, 0.05, 2.1], "280 to 300": [0.1, 0.0, 0.0, 0.04, 0.0]}}, "dielectric_response": {"method": "Perturbation theory in r²SCAN+rVV10 by our DFT code, on one shifted k-point, with the ions' part from the harmonic modes at Γ. One soft mode can dominate that part in a cell, so these are medians over cells 3, 4, 5 and 6.", "known_error": "These weren't checked against measurements, and defect levels in a quenched cell's gap can inflate them. In 99 chalcogenide cells the electronic constant was a median 6% above that of a method in VASP, and the static one 9%. In cells 3, 4, 5 and 6, the program warned that the k-points may be too few for this response.", "electronic_dielectric_constant": 13.4, "static_dielectric_constant": 22.1, "mean_born_charges_e": {"As": 1.26, "Se": -1.45, "Te": -0.35}}, "run_times": ["r²SCAN+rVV10 relaxation, perturbation theory and Allen–Feldman sums in our DFT code, 2 runs (97 to 98 atoms): 957 to 1,055 s each on 16 vCPUs (AMD EPYC).", "r²SCAN+rVV10 relaxation, perturbation theory with a field and Allen–Feldman sums in our DFT code, 4 runs (98 to 102 atoms): 1,071 to 3,211 s each on 16 vCPUs (AMD EPYC)."]}